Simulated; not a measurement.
{"formula": "PbTcO4F", "space_group": "C2/m", "property": "spin–orbit splittings at the band edges", "method": {"name": "r²SCAN with spin–orbit coupling", "program": "dft", "known_error": "In our tests on 11 semiconductors with no atom heavier than tellurium, r²SCAN's split-off energies were typically 5% under the measured ones (in Carrier and Wei, arXiv:cond-mat/0403409), while its gaps are usually too narrow, and its spin splittings have had only one test against measurement (Sakano et al., arXiv:1205.3005)."}, "notes": ["The bands, and so the gap, were made self-consistent with spin–orbit coupling, with no atom moved.", "The crystal has an inversion, which with time reversal keeps every level twofold, so no band's spins are split.", "Coordinates of k are in the reciprocal axes of the conventional cell.", "The remaining notes are on the crystal's structure and ground state.", "The gap in r²SCAN+rVV10 is typically 20 to 30% too narrow, by our tests."], "structure": {"cell": {"a": 9.708, "b": 7.811, "c": 7.28, "beta": 104.67}, "sites": [["Pb", "4i", 0.191, 0, 0.123], ["Tc", "4i", 0.3458, 0, 0.7176], ["O", "4i", 0.2339, 0, 0.4952], ["O", "4i", 0.483, 0, 0.2985], ["O", "8j", 0.1822, 0.3232, 0.1538], ["F", "4i", 0.0296, 0, 0.8288]], "relaxed_in": "r²SCAN+rVV10", "starting_structure": "a calculated one from the Alexandria database"}, "values": {"r²SCAN_gap_without_the_coupling_eV": 2.57, "r²SCAN_gap_with_the_coupling_eV": 2.55, "valence_top_at": "near k = (0.5, 0, 0.25)", "conduction_bottom_at": "zone-boundary point k = (1, 0, −0.5)", "valence_spin_splitting_meV": 0, "valence_spin_splitting_coefficient_α_eV_Å": 0, "conduction_spin_splitting_meV": 0, "conduction_spin_splitting_coefficient_α_eV_Å": 0}, "ground_state": {"method": "r²SCAN+rVV10", "program": "dft", "energy_above_hull_meV_per_atom": 60, "magnetic_order": "none"}, "notes_on_the_results": {"notes": ["Without the coupling, neither edge is a threefold level that lies clear of the other bands, so no split-off energy is given."]}, "run_times": {"this_property": ["r²SCAN single point, 2 runs (14 atoms): 5 s (45 k-points) and 9 s (144 k-points) on 4 vCPUs (AMD EPYC).", "r²SCAN single point with band energies (14 atoms, 45 k-points, bands at 78 k-points): 11 s on 16 vCPUs (Intel Xeon).", "r²SCAN single point with band energies, 2 runs (14 atoms, 45 k-points): 18 s (bands at 26 k-points) and 18 s (bands at 15 k-points) on 4 vCPUs (Intel Xeon).", "r²SCAN+SOC single point with band energies (14 atoms, 45 k-points, with a search for the band edges over many further k-points): 18 s on 16 vCPUs (Intel Xeon).", "Together these used 11 vCPU-minutes."]}}